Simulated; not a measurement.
{"formula": "K2Zn2Si8O19", "space_group": "C2", "property": "lattice thermal conductivity", "of": {"temperature_K": 600}, "method": {"name": "the phonons' Boltzmann equation with three-phonon, four-phonon and isotope scattering, and wave-like tunnelling between branches, on forces from r²SCAN", "program": "The DFT code, phono3py 4.13 and FourPhonon 1.3, with our own scripts for the force constants", "known_error": "In our tests near 300 K, some in PBEsol, crystals that were too anharmonic for this method or had imaginary modes came out at 0.3 to 4 times the measured value."}, "notes": ["The crystal is taken as perfectly ordered, and any mixing of its elements on one kind of site, as in a solid solution, would usually lower the conductivity, and greatly if their masses differ widely.", "An element's sites are numbered in the order in which the structure lists them.", "Wavevectors q are in the reciprocal axes of the conventional cell.", "The remaining notes are on the crystal's structure and ground state.", "The gap in r²SCAN is typically 20 to 30% too narrow, by our tests."], "caution": "Some of these results are doubtful; see the notes after them.", "structure": {"cell": {"a": 13.776, "b": 5.075, "c": 12.457, "beta": 107.15}, "sites": [["K", "4c", 0.123, 0, 0.1475], ["Zn", "4c", 0.1997, 0.037, 0.9115], ["Si", "4c", 0.0029, 0.6689, 0.6667], ["Si", "4c", 0.073, 0.5286, 0.9246], ["Si", "4c", 0.1255, 0.18, 0.4263], ["Si", "4c", 0.2051, 0.9453, 0.6601], ["O", "2a", 0, 0.6294, 0], ["O", "4c", 0.0138, 0.6412, 0.7988], ["O", "4c", 0.0345, 0.3933, 0.3963], ["O", "4c", 0.0822, 0.8937, 0.3789], ["O", "4c", 0.0824, 0.2159, 0.9288], ["O", "4c", 0.1075, 0.7524, 0.6447], ["O", "4c", 0.1771, 0.1647, 0.5601], ["O", "4c", 0.1821, 0.6781, 0.9661], ["O", "4c", 0.2061, 0.2558, 0.3603], ["O", "4c", 0.244, 0.072, 0.7816]], "relaxed_in": "r²SCAN", "starting_structure": "a calculated one from the Materials Project"}, "values": {"conductivity_W_per_m_K": null}, "ground_state": {"method": "r²SCAN", "program": "dft", "energy_above_hull_meV_per_atom": 0, "magnetic_order": "none"}, "notes_on_the_results": {"notes": ["The conductivity isn't settled, since the calculation gives its phonons a mean width of 10.0% of their frequencies, which is too wide for the method, whose limit is 8%. That width may be the method's error, since the crystal has stiff bonds, with phonons up to 1230 cm⁻¹, and where such bonds swing, as in a molecular ion, this method can overstate four-phonon scattering. Without four-phonon scattering, whose calculated rates are unsure once they are so high, the mean width would be 4.6%. The fitted force constants give no imaginary phonon.", "The solution itself came to 1.32 W/(m K), as a mean over directions. That and the figures below may be far off, and count as no values. In our tests, crystals that were too anharmonic mostly came out at 0.4 to 0.9 times their measured conductivities, but CuI at 4 times. The force constants were fitted to the forces in 142 randomly displaced supercells, with Born charges found by perturbation theory with r²SCAN.", "By direction, the solution came to 1.39 W/(m K) along a, 1.28 along b and 1.35 along c, and its principal values are 1.22, 1.28 and 1.45. The lowest lies 32° from the normal to a and b.", "The heat capacity is 2.65 MJ/(m³ K). In displacements as large as classical thermal motion's, the cubic forces are 19% of the harmonic ones. The strongest bonds set that figure, which says little of a loosely held atom. Over all the modes, most of which carry little heat, the phonons' widths are on average 10.0% of their frequencies, and would be 4.6% without four-phonon scattering. Four-phonon collisions make 43% of the scattering of those that carry the heat.", "Half of the heat is carried by phonons below 173 cm⁻¹, and nine tenths below 682, in a spectrum that reaches 1230 and whose widest gap runs from 816 to 893. Half is carried by free paths of over 0.42 nm, in modes that hold 8.4% of the heat capacity. Half is carried by phonons that are faster than 1.5 km/s, and half by those that live longer than 0.29 ps. These medians follow whichever modes still carry the heat, so more scattering can raise them.", "By frequency, in steps of 100 cm⁻¹ from zero, the shares of the heat are 36, 19, 13, 10, 6, 3, 6 and 5%, with 4% above 800. By branch, counted from the lowest at each wavevector, the first 6 carry 12, 10, 2, 2, 3 and 3%, and the other 87 together 68%.", "These are the 8 modes with the largest shares of the heat on this mesh of 162 wavevectors, each with its number of equivalent wavevectors, its frequency, speed and lifetime, and their joint share: branch 1 at q = (1/3, 1/9, 0), ×4, 31 cm⁻¹, 2.5 km/s, 2.6 ps, 2.4%; branch 2 at q = (0, 1/9, 0), ×2, 28 cm⁻¹, 3.6 km/s, 2.4 ps, 2.3%; branch 1 at q = (0, 1/9, 0), ×2, 23 cm⁻¹, 3.0 km/s, 2.4 ps, 1.7%; branch 1 at q = (0, 0, 1/3), ×2, 28 cm⁻¹, 3.0 km/s, 1.7 ps, 1.6%; branch 2 at q = (1/3, 0, −1/3), ×2, 40 cm⁻¹, 3.4 km/s, 1.3 ps, 1.6%; branch 2 at q = (1/3, 1/9, 0), ×4, 39 cm⁻¹, 2.8 km/s, 1.1 ps, 1.4%; branch 1 at q = (0, 1/9, 1/3), ×4, 34 cm⁻¹, 2.4 km/s, 1.3 ps, 1.2%; branch 1 at q = (1/3, 0, 0), ×2, 30 cm⁻¹, 3.3 km/s, 1.2 ps, 1.2%. The modes nearest Γ also stand for the longer waves that the mesh misses, so their shares, and those of the lowest frequencies, depend on the mesh. The four-phonon rates are sampled at random, so the lifetime and share of a mode that is scattered mostly that way can be far off.", "It would be 24% higher without four-phonon scattering, the same with one isotope of each element, and the same by relaxation times, which treat every collision as resisting the flow. Tunnelling between modes gives 81% of it, or 1.1 W/(m K), which is left out of the shares of the heat above. In grains of 100 nm, whose walls scatter every phonon, it is 1.31 W/(m K), or 99% as much. That includes 1.1 W/(m K) of tunnelling, which was calculated again with the walls' scattering added to the modes' widths. Of the heat in those grains, tunnelling aside, half is carried below 177 cm⁻¹ and nine tenths below 683, and the lowest three branches carry 24%. With tunnelling, the conductivity within such a grain is 1.38 W/(m K) along a, 1.28 along b and 1.35 along c. Tunnelling isn't calculated again for the mean values without four-phonon scattering and with one isotope of each element, but is held at 1.1 W/(m K).", "By the fitted force constants, the lowest optical mode at Γ is 51 cm⁻¹, with 78% of its kinetic energy on O (30% on O3 and 24% on O4) and 20% on Si; and the lowest mode of the waves that double the cell, at q = (0, 0, 1/2), is 39 cm⁻¹, with 42% of its kinetic energy on O, 26% on Si (10% on Si2), 21% on Zn and 11% on K. Under 40 cm⁻¹ the fit can be off by tens of cm⁻¹, and can hide a weak instability. A mode can be low because its atoms are heavy, so these shares needn't show which atom is held most loosely.", "At 600 K its phonons are strongly damped. Heat then also shifts their frequencies, which is left out, and can change the value by a third or more. The widths and the four-phonon share may be too high, and the conductivity too low, since the crystal has stiff bonds, with phonons up to 1230 cm⁻¹, and where such bonds swing, as in a molecular ion, this method can overstate four-phonon scattering.", "A separate calculation of its harmonic spectrum, by frozen waves, found no imaginary mode at its own wavevectors."]}, "run_times": {"this_property": ["Drawing of randomly displaced supercells: 5 s on 4 vCPUs (AMD EPYC).", "r²SCAN single point, 138 runs: from 6 s (93 atoms, 3 k-points) to 30 s (155 atoms, 6 k-points) on 16 vCPUs, summing to 28 min.", "r²SCAN single point, 8 runs (93 atoms, 2 k-points): 16 to 22 s each on 4 vCPUs (AMD EPYC), summing to 2.5 min.", "r²SCAN DFPT permittivity and Born charges with their ground state (31 atoms, 30 k-points, further k-points of its own for the field's response): 21 s on 16 vCPUs (AMD EPYC).", "phono3py and FourPhonon, phonon Boltzmann transport with three-phonon scattering and randomly sampled four-phonon processes, after a fit of force constants to given forces (31 atoms, 162 three-phonon q-points): 24 min on 32 vCPUs (AMD EPYC).", "Together these used 20 vCPU-hours."]}}